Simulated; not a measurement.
{"formula": "Y3Ag", "space_group": "Immm", "property": "Bader charges", "method": {"name": "r²SCAN, with Bader's analysis of the density", "program": "our DFT code", "known_error": "In our tests on over 100 crystals, our DFT code's and VASP's mean charges of an element differed by 0.01 e in the median, and by about 0.3 e at most, in perchlorates, where our DFT code's match a calculation with all the electrons."}, "notes": ["A Bader charge is not an oxidation state: in a salt it's usually smaller, and in an alloy it also counts how the atoms share the space.", "Our own script averages the atoms' charges, and gives any maximum of the density on a bond between two like atoms of a non-metal or metalloid to those atoms.", "Electrons between the atoms, as in an electride, count as an atom's unless the density has a maximum there."], "caution": "Some of these results are doubtful; see the notes after them.", "structure": {"cell": {"a": 3.744, "b": 5.366, "c": 11.379}, "sites": [["Y", "2a", 0, 0, 0], ["Y", "4j", 0.5, 0, 0.2901], ["Ag", "2c", 0.5, 0.5, 0]], "relaxed_in": "r²SCAN", "starting_structure": "a calculated one from the Alexandria database"}, "values": {"mean_charges_e": {"Y": null, "Ag": -2.17}, "mean_basin_volumes_Å3": {"Y": 23.8, "Ag": 37.7}, "electrons_outside_the_atoms_per_formula_unit": null}, "ground_state": {"method": "r²SCAN", "program": "our DFT code", "energy_above_hull_meV_per_atom": 61, "magnetic_order": "none"}, "notes_on_the_results": {"notes": ["The density has maxima away from the nuclei, whose 0.56 electrons per formula unit belong to no atom.", "Some are so faint that a small change of the density could remove them. Y has +0.91 e with them and about +0.72 without, so its charge is not settled.", "The basins leave out 5% of the cell, where the density is under 0.001 electrons per bohr³ or belongs to no atom.", "The remaining notes are on the crystal's structure and ground state.", "Another structure of this formula, one from Alexandria in space group P4/mmm, lies 12 meV per atom below the crystal."]}, "run_times": {"this_property": ["Our DFT code, r²SCAN single point with Bader charges (4 atoms, 2,000 k-points): 58 s on 4 vCPUs (Intel Xeon)."]}}